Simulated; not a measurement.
{"formula": "BaO2", "space_group": "Cmce", "property": "electric field gradients and quadrupole couplings", "method": {"name": "r²SCAN", "program": "dft", "known_error": "In our tests on 74 crystals, 83 quadrupole couplings of various elements lay typically 10% from the measured ones, and within 25% four times in five, though small ones can be far off."}, "notes": ["The gradients are for atoms at rest. Vzz is the tensor's principal value of largest size. A coupling is the size of eQVzz/h, for the isotope's tabulated quadrupole moment Q (Stone, IAEA, INDC(NDS)-0833, 2021). A site's number counts its element's sites in the structure's order.", "The remaining notes are on the crystal's structure and ground state.", "The gap in r²SCAN is typically 20 to 30% too narrow, by our tests."], "caution": "Some of these results are doubtful; see the notes after them.", "values": {"sites": {"Ba1": {"Vzz_1e21_V_per_m2": 4.44, "asymmetry": 0.83, "isotope": "137Ba", "quadrupole_coupling_size_MHz": 25.3, "highest_NQR_line_MHz": 14.0}, "Ba2": {"Vzz_1e21_V_per_m2": -8.75, "asymmetry": 0.95, "isotope": "137Ba", "quadrupole_coupling_size_MHz": 49.9, "highest_NQR_line_MHz": 28.4}, "O1": {"Vzz_1e21_V_per_m2": 29.6, "asymmetry": 0.06, "Vzz_axis": "towards a neighbouring O", "isotope": "17O", "quadrupole_coupling_size_MHz": 18.3, "highest_NQR_line_MHz": 5.49}, "O2": {"Vzz_1e21_V_per_m2": 28.9, "asymmetry": 0.08, "Vzz_axis": "towards a neighbouring O", "isotope": "17O", "quadrupole_coupling_size_MHz": 17.9, "highest_NQR_line_MHz": 5.36}}}, "structure": {"cell": {"a": 13.581, "b": 8.14, "c": 7.658}, "sites": [["Ba", "8d", 0.2299, 0, 0], ["Ba", "8f", 0, 0.1848, 0.3581], ["O", "16g", 0.1157, 0.0821, 0.7002], ["O", "16g", 0.1392, 0.239, 0.6113]], "relaxed_in": "r²SCAN", "starting_structure": "a calculated one from the Alexandria database"}, "ground_state": {"method": "r²SCAN", "program": "dft", "energy_above_hull_meV_per_atom": 73, "magnetic_order": "none"}, "notes_on_the_results": {"notes": ["By Löwdin's projections, O1's p orbital along the axis of Vzz holds 1.04 electrons, and the two across it 1.80 each on average; O2's p orbital along the axis of Vzz holds 1.05 electrons, and the two across it 1.80 each on average. These counts move charge from anions to cations, so they compare only between sites with like neighbours, and to about 0.03 electron. In our tests such counts followed large changes of a gradient, but not always those of about 10%.", "Where the asymmetry is near 1, Vzz's sign and axis say little.", "The remaining notes are on the crystal's structure and ground state.", "The crystal lies 73 meV per atom above another structure of this formula, a measured one (COD 9013413) in space group I4/mmm."]}, "run_times": {"this_property": ["r²SCAN single point with electric field gradients (24 atoms, 90 k-points): 28 s on 4 vCPUs (AMD EPYC).", "r²SCAN single point (24 atoms, 90 k-points): 37 s on 4 vCPUs (AMD EPYC).", "Together these used 4.3 vCPU-minutes."]}}